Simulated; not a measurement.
{"formula": "KMnGeF5", "space_group": "C2/c", "property": "refractive index and optical absorption", "method": {"name": "r²SCAN+U by independent particles, moved to HSE06's gap, without excitons, local fields, phonons or spin–orbit coupling", "program": "dft", "known_error": "We have no test on magnets, and in our tests on 54 other crystals with direct gaps over 1.2 eV, it missed the refractive index measured below the gap by 3% on average."}, "notes": ["In a magnet one shift for all transitions is crude, and those within an ion's own shell, which colour many such crystals, are missing.", "The onsets share the error of HSE06's gap. We have no test on such salts of divalent manganese, and in our tests on ten ionic halides without moments, to which it gave 4 to 6 eV, HSE06 was 1.1 to 2.6 eV narrower than the measured band gap.", "Coordinates of k are in the reciprocal axes of the conventional cell.", "The remaining notes are on the crystal's structure and ground state.", "In our tests on five chlorides and bromides, the gap in r²SCAN with a U was up to 1.5 eV too narrow. We have tested no fluoride, whose gap may be several eV too narrow.", "r²SCAN+U can choose the wrong magnetic order, or give one to a crystal that really has none."], "structure": {"cell": {"a": 7.903, "b": 9.429, "c": 7.989, "beta": 114.92}, "sites": [["K", "4e", 0, 0.069, 0.25], ["Mn", "4c", 0.25, 0.25, 0], ["Ge", "4e", 0, 0.4774, 0.25], ["F", "4e", 0, 0.7822, 0.25], ["F", "8f", 0.0672, 0.3288, 0.126], ["F", "8f", 0.2118, 0.0387, 0.0634]], "relaxed_in": "r²SCAN+U (U = 1.7 eV on Mn)", "starting_structure": "a calculated one from the Alexandria database"}, "values": {"refractive_index_at_long_wavelengths": 1.55, "electronic_permittivity": 2.39, "refractive_index_at_589_nm": 1.57, "refractive_index_at_589_nm_by_polarisation": {"along b": 1.55, "at 23° from a": 1.57, "at 48° from c": 1.58}, "birefringence_at_long_wavelengths": 0.024, "birefringence_at_589_nm": 0.029, "abbe_number": 33, "onset_of_direct_absorption_at_1_per_μm_eV": 4.86, "onset_above_band_gap_eV": 0.01, "onset_of_direct_absorption_at_10_per_μm_eV": 5.1, "direct_absorption_at_589_nm_per_μm": 0, "efficiency_of_an_ideal_solar_cell_0.5_μm_thick_by_direct_absorption_percent": 0.0}, "ground_state": {"method": "r²SCAN+U", "program": "dft", "energy_above_hull_meV_per_atom": 182, "magnetic_order": "antiferromagnetic"}, "notes_on_the_results": {"notes": ["Every transition is moved up by 1.01 eV, which makes the least direct gap 4.85 eV, as in HSE06. That is also its band gap, to within 0.02 eV.", "The transition across r²SCAN+U's least direct gap, at the zone-boundary point k = (0.5, 0.5, 0), is weak: its Kane energy 2|p|²/m is 0.17 eV, as a mean over polarisations. The first transition at that point whose mean Kane energy is 1 eV or more lies 1.26 eV higher.", "Some polarisation reaches 1 per μm at 4.85 eV, and at 5.78 eV all of them do, a spread of 0.92 eV. The first polarisation lies at 5° from c and the last along b, 90° apart.", "Up to 12 eV, the mean ε₂, smoothed by 0.1 eV, has peaks of 1.0 at 5.2 eV, 1.6 at 6.3 eV, 2.1 at 7.4 eV and 1.7 at 10.8 eV."]}, "run_times": {"this_property": ["HSE06 single point with band energies (16 atoms, 3×3×3 k-mesh, bands at 6 k-points, spin-polarised): 51 s on 16 vCPUs (Intel Xeon).", "r²SCAN+U single point with independent-particle optics (16 atoms, 144 k-points, 72-point k-mesh for the optics, 138 bands, k·p interpolation between the k-points, spin-polarised): 94 s on 16 vCPUs (Intel Xeon).", "r²SCAN+U single point with independent-particle optics (16 atoms, 144 k-points, 1 k-point for the optics, 41 empty bands, spin-polarised): 96 s on 16 vCPUs (Intel Xeon).", "Together these used 64 vCPU-minutes."]}}